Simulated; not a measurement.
{"formula": "TiP4", "space_group": "C2/c", "property": "relaxed structure and formation energy", "method": {"name": "r²SCAN", "program": "dft", "known_error": "On compounds other than oxides and halides in our tests, it missed measured formation enthalpies by 0.06 eV per atom and volumes by 1.6% on average. Its competing phases and elements may have used any of our builds. Put on one zero, their energies agreed within 0.13 meV per atom in nine of ten, but about one magnetic run in fifty ended in another state."}, "notes": ["A learned potential took the relaxation's first steps, and DFT finished it. No distortion of lower symmetry was looked for, except any that an order of spins or orbitals brings, so the crystal may be unstable against one.", "The hull is built from a list of measured and predicted phases of these elements, in the same method. Most of those were relaxed by a learned potential and then loosely by DFT, which in a few left the potential's cell as it was.", "In our tests the cohesive energies of 22 transition metals missed by 0.4 eV per atom on average, and a compound carries its elements' errors in proportion.", "The states at the Fermi level are averaged over about 0.1 eV.", "A label such as P1 counts that element's sites, in the structure's order.", "The formation energy is relative to ω-Ti (lower in r²SCAN than its usual form) and black P (measured enthalpies usually start from red P or else from white P, which lies higher).", "Our list of phases has no other structure of this formula, so none was compared.", "r²SCAN can give a metal moments that are too large, or that the real one lacks, and can choose the wrong order."], "caution": "Some of these results are doubtful; see the notes after them.", "values": {"formation_energy_eV_per_atom": -0.483, "energy_above_hull_meV_per_atom": 55, "cohesive_energy_eV_per_atom": 4.13, "band_gap_eV": 0.0, "states_at_fermi_level_per_eV_per_atom": 0.36, "unenhanced_sommerfeld_coefficient_mJ_per_K2_per_mol_of_atoms": 0.84, "density_g_per_cm3": 3.29, "volume_Å3_per_atom": 17.34, "magnetic_order": "antiferromagnetic", "kind_of_order_is_decided_in_this_method": true, "net_moment_μB_per_formula_unit": 0.0, "dimensions_of_bonding": 3, "is_polar": false, "nearest_neighbours_Å": {"P–P": 2.19, "Ti–P": 2.47}, "neighbours": {"Ti": "6 P (2 at 2.47 and 4 at 2.52 Å) [TiP₆ octahedron, angles 84 to 96°]", "P1": "3 P (1 at 2.20, 1 at 2.24 and 1 at 2.25 Å) and 1 Ti at 2.52 Å", "P2": "2 P at 2.19 and 2.25 Å and 2 Ti at 2.47 and 2.52 Å"}, "shortest_distances_of_other_pairs_Å": {"Ti–Ti": 3.39}, "lowest_mixture_of_other_formulas": [{"formula": "TiP2", "space_group": "Pnma", "share_of_atoms": 0.6, "formation_energy_eV_per_atom": -0.884, "structure_is_from": "the Materials Project"}, {"formula": "P", "space_group": "P2/c", "share_of_atoms": 0.4, "formation_energy_eV_per_atom": -0.02, "lies_below_the_elements_reference": true}], "energy_above_that_mixture_meV_per_atom": 55}, "structure": {"cell": {"a": 5.361, "b": 11.403, "c": 6.118, "beta": 112}, "sites": [["Ti", "4e", 0, 0.0641, 0.25], ["P", "8f", 0.2211, 0.2715, 0.8135], ["P", "8f", 0.2205, 0.4068, 0.3182]], "relaxed_in": "r²SCAN", "before_relaxation": {"source": "a calculated one from the Alexandria database", "space_group": "C2/c", "cell": {"a": 5.375, "b": 11.382, "c": 6.059, "beta": 111.65}, "sites": [["Ti", "4e", 0, 0.0622, 0.25], ["P", "8f", 0.2225, 0.2739, 0.8125], ["P", "8f", 0.2217, 0.4061, 0.3206]]}}, "notes_on_the_results": {"notes": ["Through its 6 P, Ti shares edges with 2 Ti.", "In its magnetic order, a distortion strains the crystal by up to 0.4% and shifts atoms by up to 0.01 Å, which is averaged out in the structure that is given."]}, "run_times": {"relaxation_and_ground_state": ["The learned potential PET-MAD, first guess at the structure, which DFT may not use (10 atoms): 14 s on 4 vCPUs (AMD EPYC).", "r²SCAN single point, 2 runs (10 atoms): 11 s (48 k-points, spin-polarised) and 12 s (288 k-points, light settings) on 4 vCPUs (AMD EPYC).", "r²SCAN single point, 15 runs (spin-polarised): from 8 s (10 atoms, 288 k-points, light settings) to 41 s (20 atoms, 320 k-points) on 16 vCPUs, summing to 4.4 min.", "r²SCAN relaxation, 3 runs (spin-polarised): from 16 s (10 atoms, 240 k-points, 5 steps) to 35 s (20 atoms, 126 k-points, 6 steps) on 16 vCPUs (AMD EPYC), summing to 83 s.", "r²SCAN single point with band energies (20 atoms, 320 k-points, bands at 322 k-points, spin-polarised): 66 s on 16 vCPUs (AMD EPYC).", "Together these used 1.9 vCPU-hours."]}}